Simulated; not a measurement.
{"formula": "Li3Nb4O12", "space_group": "P1", "property": "refractive index and optical absorption", "method": {"name": "r²SCAN by independent particles, moved to HSE06's gap, without excitons, local fields, phonons or spin–orbit coupling", "program": "dft", "known_error": "We have no test on magnets, and in our tests on 54 other crystals with direct gaps over 1.2 eV, it missed the refractive index measured below the gap by 3% on average."}, "notes": ["The onsets share the error of HSE06's gap. We have no test on such magnets, and in our tests on 44 magnetic insulators of 3d metals HSE06 missed the measured gap by 0.7 eV on average.", "The remaining notes are on the crystal's structure and ground state.", "Where the moments lie on non-metals, the gap in r²SCAN can be far narrower than a hybrid functional's.", "r²SCAN can choose the wrong magnetic order, or give one to a crystal that really has none."], "caution": "Some of these results are doubtful; see the notes after them.", "values": {"refractive_index_at_long_wavelengths": 2.22, "electronic_permittivity": 4.92, "refractive_index_at_589_nm": 2.43, "refractive_index_at_589_nm_by_polarisation": {"at 60° from c": 2.35, "at 47° from b": 2.36, "at 31° from a": 2.57}, "birefringence_at_long_wavelengths": 0.119, "birefringence_at_589_nm": 0.224, "abbe_number": null, "onset_of_direct_absorption_at_1_per_μm_eV": 2.15, "onset_above_band_gap_eV": 0.09, "onset_of_direct_absorption_at_10_per_μm_eV": 5.31, "direct_absorption_at_589_nm_per_μm": 0.45, "efficiency_of_an_ideal_solar_cell_0.5_μm_thick_by_direct_absorption_percent": 18.6}, "structure": {"cell": {"a": 5.144, "b": 5.172, "c": 9.713, "alpha": 75.17, "beta": 75.68, "gamma": 60.6}, "sites": [["Li", "1a", 0, 0, 0], ["Li", "1a", 0.2586, 0.2603, 0.241], ["Li", "1a", 0.7342, 0.7717, 0.7417], ["Nb", "1a", 0.0666, 0.1506, 0.6737], ["Nb", "1a", 0.3401, 0.3747, 0.9182], ["Nb", "1a", 0.6148, 0.6181, 0.1674], ["Nb", "1a", 0.8782, 0.8715, 0.404], ["O", "1a", 0.0699, 0.4905, 0.5646], ["O", "1a", 0.0906, 0.7401, 0.82], ["O", "1a", 0.2409, 0.8649, 0.3079], ["O", "1a", 0.3356, 0.106, 0.8185], ["O", "1a", 0.3516, 0.5954, 0.0679], ["O", "1a", 0.4881, 0.89, 0.5723], ["O", "1a", 0.6012, 0.9837, 0.0635], ["O", "1a", 0.6086, 0.2311, 0.3081], ["O", "1a", 0.7254, 0.3588, 0.8178], ["O", "1a", 0.8619, 0.6031, 0.3103], ["O", "1a", 0.8645, 0.0648, 0.5705], ["O", "1a", 0.988, 0.3523, 0.066]], "relaxed_in": "r²SCAN", "starting_structure": "a calculated one from the Materials Project"}, "ground_state": {"method": "r²SCAN", "program": "dft", "energy_above_hull_meV_per_atom": 87, "magnetic_order": "antiferromagnetic", "kind_of_order_is_decided_in_this_method": false}, "notes_on_the_results": {"notes": ["Every transition is moved up by 1.22 eV, which makes the least direct gap 2.06 eV, as in HSE06. That is also its band gap.", "The transition across r²SCAN's least direct gap is forbidden or nearly so: its Kane energy 2|p|²/m is under 0.01 eV. No transition at that point up to 3.0 eV higher has a mean Kane energy of 1 eV.", "Some polarisation reaches 1 per μm at 2.10 eV, and at 2.36 eV all of them do, a spread of 0.26 eV. The first polarisation lies at 17° from c and the last at 37° from b, 77° apart.", "Up to 9 eV, the mean ε₂, smoothed, has peaks of 1.5 at 2.8 eV and 8.3 at 6.0 eV.", "Light of 589 nm lies above the direct gap, so the index there is the real part of a complex one, which we haven't tested and which can change fast with the wavelength. The mean index rises by 0.1470 from 656 to 486 nm, for an Abbe number of 9.7, which doesn't count, since the crystal absorbs at or near those wavelengths.", "Sunlight (AM1.5G) offers 13.3 mA/cm² above the band gap of 2.06 eV, of which a film 500 nm thick on a mirror, with no reflection at its front, absorbs 11.5. With only the radiative loss of a perfect absorber with that gap, a film's efficiency would be 18.6%. That is as uncertain as the absorption near the edge.", "The shift exceeds the gap that it corrects, so the strength of the absorption near the edge is uncertain. Where that absorption is strong, the index is uncertain too, even at long wavelengths. In a magnet one shift for all transitions is crude, and those within an ion's own shell, which colour many such crystals, are missing.", "The remaining notes are on the crystal's structure and ground state.", "The crystal's relaxation began in space group R3 with 19 atoms in the primitive cell, and didn't keep that symmetry.", "Against the structure on which the magnetic orders were first compared, the lowest one's relaxation strains the crystal by up to 1.3% and shifts atoms by up to 0.19 Å."]}, "run_times": {"this_property": ["HSE06 single point with band energies (38 atoms, 16 k-points, bands at 5 k-points, spin-polarised): 3.0 min on 16 vCPUs (AMD EPYC).", "r²SCAN single point with independent-particle optics, 2 runs (38 atoms, 256 k-points, spin-polarised): 11 min (1 k-point for the optics, 87 empty bands) and 57 min (140 empty bands) on 16 vCPUs (AMD EPYC).", "Together these used 19 vCPU-hours."]}}